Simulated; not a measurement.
{"formula": "SrPdAg", "space_group": "Cmcm", "property": "Bader charges", "method": {"name": "r²SCAN, with Bader's analysis of the density", "program": "our DFT code", "known_error": "In our tests on over 100 crystals, our DFT code's and VASP's mean charges of an element differed by 0.01 e in the median, and by about 0.3 e at most, in perchlorates, where our DFT code's match a calculation with all the electrons."}, "notes": ["A Bader charge is not an oxidation state: in a salt it's usually smaller, and in an alloy it also counts how the atoms share the space.", "Our own script averages the atoms' charges, and gives any maximum of the density on a bond between two like atoms of a non-metal or metalloid to those atoms.", "Electrons between the atoms, as in an electride, count as an atom's unless the density has a maximum there."], "structure": {"cell": {"a": 4.52, "b": 10.632, "c": 5.79}, "sites": [["Sr", "4c", 0, 0.3001, 0.25], ["Pd", "4c", 0, 0.5826, 0.25], ["Ag", "4a", 0, 0, 0]], "relaxed_in": "r²SCAN", "starting_structure": "a calculated one from the Alexandria database"}, "values": {"mean_charges_e": {"Sr": 1.32, "Pd": -0.94, "Ag": -0.38}, "mean_basin_volumes_Å3": {"Sr": 19.7, "Pd": 26.3, "Ag": 23.6}}, "ground_state": {"method": "r²SCAN", "program": "our DFT code", "energy_above_hull_meV_per_atom": 36, "magnetic_order": "none"}, "run_times": {"this_property": ["Our DFT code, r²SCAN single point with Bader charges (6 atoms, 672 k-points): 27 s on 4 vCPUs (AMD EPYC)."]}}